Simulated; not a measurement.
{"property": "migration barrier of a dopant or an impurity", "host": "Rh", "host_structure": "fcc", "guest": "Ge", "defect": "Ge on a site of Rh, paired with a vacancy of Rh", "definition": "The highest point of the lowest path that was found on which the guest can travel without end in at least one direction, counted from the defect's lowest form (a form is a relaxed local minimum). As for diffusion in equilibrium, the path needn't pass through that form, though a guest that starts there has to get out of it first. Only paths on which the vacancy stays within 3.9 Å of the guest's site count, so the path has any way that the vacancy needs round the guest as well as their exchange. It leaves out the energy to form the vacancy.", "method": "Plane-wave PAW DFT in our DFT code, on the host's r²SCAN lattice, with the supercell fixed and all atoms free. Forms were relaxed from many starts and joined by climbing-image elastic bands, in r²SCAN at 420 eV, in 108 sites with 2×2×2 k-points. In all it took 7 relaxations and 8 bands in r²SCAN. r²SCAN's barrier is from single points on the deciding structures, at 520 eV with 4×4×4 k-points. It has no spin polarisation. There is no zero-point, thermal, spin–orbit or added dispersion term.", "known_errors": "r²SCAN missed 10 measured activation energies of solutes in Cu and Al by 0.23 eV on average (at worst 0.56 too low). No other host was checked. The search can miss a lower form or path. A second one, with other random starts and twice the effort, moved 3 of 97 barriers by over 0.1 eV. VASP, on the same structures, came within 0.02 eV of 18 r²SCAN barriers of closed-shell defects in hosts with a gap, on average, and 0.11 at worst.", "migration_barrier_eV": {"r2SCAN": 1.48}, "r2SCAN_barrier_is_for_travel": "in all three dimensions", "highest_hop_in_which_the_guest_moves": {"top_over_the_lowest_form_eV": {"r2SCAN": 0.45}, "top_over_its_own_lower_end_in_r2SCAN_as_relaxed_eV": 0.46}, "diffusion_by_thermal_vacancies": {"about": "The activation energy is the formation energy, less the binding (positive if they attract), plus the migration barrier, all in r²SCAN.", "r2SCAN_vacancy_formation_eV": 1.81, "r2SCAN_binding_of_the_lowest_pair_eV": 0.2, "r2SCAN_activation_energy_eV": 3.09}, "directions": {"about": "These are r²SCAN's as relaxed, and those by extent count from form A. Directions and planes are in the conventional cell, and stand for their equivalents, which together may span more dimensions than one path does. All but the lowest had a lighter search, and so are upper bounds.", "r2SCAN_barriers_by_extent_of_travel_eV": {"in all three dimensions": 1.42}}, "path": {"about": "Structures and energies here are r²SCAN's as relaxed, before the final single points, and energies count from form A. A letter stands for all of a form's copies by symmetry, and a hop may be taken either way. Up to five of the lowest forms are listed, with those on the path. Other atoms than those named may lie well off their sites.", "forms": {"A": {"r2SCAN_energy_eV": 0.0, "is": "Ge on a site of Rh, with a site of Rh empty 2.7 Å from its own. Nearest to the guest are 11 Rh at 2.61 to 2.78 Å."}, "B": {"r2SCAN_energy_eV": 0.26, "is": "Ge on a site of Rh, with a site of Rh empty 3.8 Å from its own. Nearest to the guest are 12 Rh at 2.67 to 2.70 Å."}}, "hops": [{"hop": 1, "between": ["A", "A"], "largest_moves": "Rh by 2.6 Å", "r2SCAN_energies_along_it_eV": [0.0, 0.26, 1.07, 1.42, 1.19, 0.67, 0.26, 0.0], "is_the_highest": true}, {"hop": 2, "between": ["A", "A"], "largest_moves": "Ge by 2.5 Å", "r2SCAN_energies_along_it_eV": [0.0, 0.13, 0.38, 0.46, 0.38, 0.13, 0.0]}], "a_sequence_of_hops_that_repeats": [1, 2], "at_the_highest_saddle": "Nearest to the guest are 11 Rh at 2.36 to 2.91 Å."}, "r2SCAN_as_relaxed_by_sites_in_the_supercell_eV": {"108": 1.42}, "structures": {"about": "The cells are the host's r²SCAN ones. The atoms are those within 4.5 Å of the guest, in Å from it, as r²SCAN relaxed them. The saddle needn't lie beside the lowest form.", "space_group": "Fm-3m (225)", "conventional_cell_ang": [[3.8, 0.0, 0.0], [0.0, 3.8, 0.0], [0.0, 0.0, 3.8]], "supercell_ang": [[0.0, 0.0, 11.4], [11.4, 0.0, 0.0], [0.0, 11.4, 0.0]], "lowest_form": ["Ge 0.00 0.00 0.00", "Rh 1.82 -0.05 1.87", "Rh 1.82 -0.05 -1.88", "Rh -0.05 1.82 1.87", "Rh -0.05 1.82 -1.88", "Rh -1.96 1.82 0.00", "Rh 1.83 -1.96 0.00", "Rh -0.08 -1.97 1.89", "Rh -1.97 -0.08 1.89", "Rh -0.08 -1.97 -1.90", "Rh -1.98 -0.08 -1.90", "Rh -1.96 -1.96 0.00", "Rh 3.69 -0.05 0.00", "Rh -0.05 3.69 0.00", "Rh -0.08 -0.08 3.79", "Rh -0.08 -0.08 -3.80", "Rh -0.08 -3.88 0.00", "Rh -3.88 -0.08 0.00"], "highest_saddle": ["Ge 0.00 0.00 0.00", "Rh 1.98 0.91 0.91", "Rh -1.69 -1.85 0.09", "Rh -1.69 0.09 -1.85", "Rh 0.25 -1.82 -1.82", "Rh -1.67 0.09 2.00", "Rh -1.67 2.00 0.09", "Rh 0.28 -1.77 1.99", "Rh 0.28 1.99 -1.77", "Rh 2.16 -1.76 0.12", "Rh 2.16 0.12 -1.76", "Rh 0.14 2.05 2.05", "Rh -3.56 0.09 0.09", "Rh 0.26 -3.70 0.09", "Rh 0.26 0.09 -3.70", "Rh 0.26 0.09 3.87", "Rh 0.26 3.87 0.09", "Rh 4.16 0.06 0.06", "Rh -3.56 -1.82 -1.82", "Rh -1.66 -3.72 -1.81", "Rh -1.66 -1.81 -3.72", "Rh -3.56 -1.82 1.99", "Rh -3.56 1.99 -1.82"]}, "warnings_in_any_run_including_those_set_aside": {"cutoff_below_recommended": "The cutoff of 420 eV is below the recommended 500 eV."}, "run_times": ["a stretch of the search, which is many r²SCAN relaxations and elastic bands, in our DFT code, 2 runs (107 atoms): 777 to 6,379 s each on 16 vCPUs (AMD EPYC).", "r²SCAN single point, at the higher cutoff and on the finer mesh, in our DFT code, 4 runs (107 atoms): 304 to 399 s each on 16 vCPUs (AMD EPYC).", "r²SCAN relaxation and single point of a cell without the pair, in our DFT code, 3 runs (107 to 108 atoms): 448 to 477 s each on 16 vCPUs (AMD EPYC)."]}